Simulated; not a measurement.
{"property": "adsorption energy", "adsorbate": "F", "adsorbate_name": "fluorine atom", "adsorbate_formula": "F", "surface": "bare tetragonal SrTiO₃(001), TiO₂-ended", "series": ["Adsorption of single atoms on bare tetragonal SrTiO₃(001), TiO₂-ended, changing the element", "Adsorption of the radicals CH3, NH2, OH and F on bare tetragonal SrTiO₃(001), TiO₂-ended, changing the element", "Adsorption of F on bare TiO₂ and SrTiO₃, changing the form and face"], "definition": "The energy of the slab with one adsorbate, less those of the relaxed clean slab and the free adsorbate, so that a negative one means binding. It has no zero-point, thermal or spin–orbit term.", "method": "Plane-wave PAW DFT, with a dipole correction and Gaussian smearing of 0.01 eV, extrapolated to none. r²SCAN+rVV10 relaxed the slabs at a cutoff of 570 eV with a shifted 2×2 mesh. rev-vdW-DF2, RPBE-D3 and HSE06-D3 are self-consistent single points on those structures, at 510 eV. D3 is the dftd3 library's, with zero damping for RPBE and Becke–Johnson damping for HSE06. The free adsorbate is in a box, at Γ. The DFT code's cutoffs are the middle of a smooth edge, and its single points have its search for lower electronic states. Its runs with the adsorbate are spin-polarised, with the total moment held. This state may have a partly filled band, so it and the clean slab also had single points with a shifted 4×4 mesh, with a free moment, which ended at 0.5 μB. Those move its energy in r²SCAN+rVV10 only by 0.00 eV, and the first mesh's values are kept.", "slab": "The slab was cut from the bulk crystal, with 5 planes, of which the lowest 2 are held. Its back is bare and relaxed. Its cell has 24 Ti, 64 O and 16 Sr, and one adsorbate on one side, which is 0.83 per nm².", "search": "The learned potential PET-MAD with D3 proposed poses from 64 starts and 8 further moves. DFT took a few steps in 2 trials, and went on to relax 2. The search didn't look for reactions with the surface or for sites beneath it, which may lie lower. Starts were put in contact, so a barrier may lie between the gas and a structure here.", "known_errors": "Against 25 measured energies of small molecules on bare MgO, TiO₂ and ZnO, r²SCAN+rVV10 passed our check. It missed them by 0.12 eV on average (20% of their mean), always binding too strongly, and changes between like cases by 0.08 eV (23%). The other methods' errors in the energies were 9% in rev-vdW-DF2, 17% in RPBE-D3, 24% in HSE06-D3 and 19% in ωB97M-V. None of those adsorbates had F, so this case counts as unchecked. In 76 adsorptions of molecules on silicon and, less often, its oxide and nitride, mostly weak ones, the mean differences from our values corrected to CCSD(T) were 8% (0.05 eV) for r²SCAN+rVV10, 10% for rev-vdW-DF2, 12% for ωB97M-V, 15% for RPBE-D3 and 17% for HSE06-D3. In 70 random cases, two searches that were at least as thorough as this one differed by over 0.05 eV in five (by up to 1.2 eV, or about 50%), and in a sixth only one of them found a minimum with the molecule whole. So a lower structure is missed in a few per cent or more. In 25 cases, 1.3 to 2 times the area moved the energy by 0.02 eV on average (1%), and 0.19 at most. In 27 cases on nine crystalline faces, a slab half as thick again moved it by 0.01 eV on average (1%) and 0.08 at most, but on rutile TiO₂(110) the thickness moved it by up to 0.3 eV (12%).", "notes": ["This slab is the plain cut of the crystal's low-temperature form, and leaves out any reconstruction of the real face."], "doubts": ["Some of these results are doubtful; see the notes after them."], "adsorption_energy_eV": {"r²SCAN+rVV10": -3.45, "rev-vdW-DF2": -3.81, "RPBE-D3": -3.55, "HSE06-D3": -2.62}, "the_same_from_half_of_F2_eV": {"r²SCAN+rVV10": -2.58, "rev-vdW-DF2": -2.63, "RPBE-D3": -2.57, "HSE06-D3": -1.85}, "in_r²SCAN+rVV10": {"geometry": {"about": "A bond here is a distance within 0.4 Å of the sum of two covalent radii, or 0.3 Å with H.", "binding": "It is bonded to 1 Ti of the surface.", "bonds_to_the_surface": {"adsorbate F to surface Ti (which had bonds to 5 O)": {"ang": [1.77], "bond_index_ICOBI": [0.89]}}, "height_of_its_lowest_F_over_the_outermost_O_and_Ti_ang": 2.03, "largest_move_in_the_slab_but_for_H_ang": {"Ti": 0.33}, "shortest_distance_to_its_periodic_images_ang": 11.0}, "parts_of_the_energy_eV": {"straining_the_slab": 1.14, "joining_the_two_in_those_shapes": -4.59}, "rVV10's_term_within_the_whole_eV": -0.06, "bader_charges_e": {"net_on_the_adsorbate's_atoms": -0.64, "at_its_closest_bonds_before_and_after": {"surface Ti (which had bonds to 5 O)": [2.29, 2.39]}}, "shift_of_the_vacuum_level_on_adsorption_eV": 0.54, "moments_muB": {"free_adsorbate": 1.0, "clean_slab": 0.0, "slab_with_the_adsorbate": 1.0, "of_which_on_the_adsorbate_by_hirshfeld": 0.0, "largest_on_an_atom_of_the_slab": {"O": 0.09}}, "vibrations": {"about": "Harmonic and unscaled. The slab is fixed but for atoms bonded to the adsorbate (unless 6.5 or more times as heavy as their partner), so some modes are partly the slab's. The zero-point change is with all of it fixed. The adsorbed list has only modes with over 12% of their kinetic energy on the adsorbate. Modes against the surface are rough, and those under 100 cm⁻¹ aren't listed.", "adsorbed_per_cm": [703], "change_of_zero_point_energy_on_adsorption_eV": 0.06}, "other_relaxed_structures": [{"binding": "It is bonded to 2 Sr and 2 Ti of the surface. Within the slab 2 Sr–O and 2 Ti–O bonds opened.", "closest_bonds": ["adsorbate F to surface Ti (which had bonds to 5 O), 2.11 Å", "adsorbate F to surface Ti (which had bonds to 5 O), 2.13 Å"], "energy_from_the_same_zero_eV": -2.82}], "structure": {"about": "In Å, from the slab's nearest atom, with z along the outward normal.", "cell_ang": [[11.005, 0.0, 0.0], [0.0, 11.005, 0.0], [0.0, 0.0, 25.0]], "adsorbate": ["F 0.11 0.02 1.77"], "nearest_atoms_of_the_slab": ["Ti 0.00 0.00 0.00", "O -1.27 -1.36 -0.28", "O -1.27 1.40 -0.29", "O 1.50 -1.39 -0.29", "O 1.51 1.41 -0.31", "O 0.09 0.01 -2.21", "Ti 2.77 2.75 -0.34", "Ti 2.77 -2.73 -0.33", "Ti -2.72 2.75 -0.33", "Ti -2.72 -2.74 -0.33"]}}, "orbital_levels_from_the_vacuum_eV": {"about": "A thin slab's edges differ from a thick crystal's, and may be those of either face. An empty level within 1.2 eV of the vacuum is left out.", "r²SCAN+rVV10": {"clean_slab_over_the_whole_zone": {"highest_filled": -5.5, "lowest_empty": -3.78}, "free_adsorbate": {"highest_filled": -10.74, "lowest_empty": -8.07}, "clean_slab_on_the_mesh": {"highest_filled": -5.65, "lowest_empty": -3.76}, "with_the_adsorbate_on_the_mesh": {"highest_filled": -6.2, "lowest_empty": -6.17, "shares_of_those_on_the_adsorbate": [0.0, 0.0]}}, "HSE06": {"clean_slab_over_the_whole_zone": {"highest_filled": -6.16, "lowest_empty": -3.3}, "free_adsorbate": {"highest_filled": -12.13, "lowest_empty": -7.11}, "clean_slab_on_the_mesh": {"highest_filled": -6.31, "lowest_empty": -3.28}, "with_the_adsorbate_on_the_mesh": {"highest_filled": -6.79, "lowest_empty": -6.48, "shares_of_those_on_the_adsorbate": [0.0, 0.0]}}}, "notes_on_the_results": {"doubts": ["In HSE06, the DFT code gave the warning gap_may_close for the slab with the adsorbate.", "Its unpaired spin is spread over the slab in r²SCAN+rVV10. A self-trapped state, which could be lower, above all in a hybrid, wasn't searched for.", "With the adsorbate the slab has little or no gap in r²SCAN+rVV10, so the energy may depend more than usual on the cell, the mesh and the functional."]}, "runs_below": "They are those on the slab with its adsorbate, and any that ran out of memory. The references' had like inputs, and are left out with their warnings. The first steps were stopped after six on purpose, which the DFT code can call a failure.", "run_times": ["search for poses with the learned potential PET-MAD-S 1.6.0 and D3 (105 atoms): 493 s on 16 vCPUs (Intel Xeon).", "r²SCAN+rVV10 first steps from several poses in the DFT code (105 atoms): 1,418 s on 8 vCPUs (Intel Xeon).", "run in the DFT code that needed more memory, 3 runs: 253 to 804 s each on 8 vCPUs (AMD EPYC, Intel Xeon).", "r²SCAN+rVV10 forces at displaced structures, for vibrations, in the DFT code (105 atoms): 645 s on 16 vCPUs (AMD EPYC).", "r²SCAN+rVV10 single point, 2 runs (105 atoms): 279 to 656 s each on 16 vCPUs (AMD EPYC).", "rev-vdW-DF2 and RPBE single points (105 atoms): 337 s on 16 vCPUs (AMD EPYC).", "run in the DFT code that needed more memory: 910 s on 16 vCPUs (AMD EPYC).", "HSE06 single point (105 atoms): 818 s on 32 vCPUs (AMD EPYC).", "r²SCAN+rVV10 single point (105 atoms): 516 s on 32 vCPUs (AMD EPYC)."]}